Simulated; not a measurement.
{"material": "amorphous SiO₂/largely crystalline HfO₂ with an oxide layer of 75% Tl and 25% Al", "family": "dipole layers between amorphous silica and largely crystalline hafnia", "design": {"dopant": "Al", "codopant": "Tl", "share": 75}, "added_cations_1e14_per_cm2": {"Al": 1.81, "Tl": 5.44}, "method": "Learned potentials made this structure. NEP89 quenched the two films, and PET-MAD relaxed them, and then, with every mass set to 25 u, melted the middle of the stack at 5000 K, held it at 3200 K for 4.5 ps, cooled it to 1400 K in 9 ps and then to 100 K, and relaxed it. r²SCAN at 500 eV (PAW, Γ point, dipole correction) then relaxed it for up to 12 steps, towards 0.12 eV/Å. Atoms tagged 0 stayed where the potentials put them, and those tagged 2 moved as one body. The undoped stacks' and crystalline oxides' values were calculated beforehand in the DFT code, with the same PAW files. A threshold shift is the vacuum step of a blank, which is the same stack with a layer of HfO₂, less this stack's.", "check_against_measurements": "This method missed its check: for six elements, differences between mean shifts were 0.32 V off, where 0.25 was allowed and predicting no change gives 0.44. That supports a large change's direction, and not its size. The other quantities are unchecked. Measured with Al alone, in other stacks: +40 mV for each 10¹⁴/cm² (Suarez-Segovia et al., IEEE Electron Device Letters), and +0.12 V for 0.56 nm of its oxide (Zheng et al., IEEE Transactions on Electron Devices, 2022). No measured shift was compared for Tl.", "limits": "There is no silicon channel, gate metal or fixed charge, and the layer was put at the interface by hand. The potentials have no explicit long-range electrostatics. PET-MAD's energies favour large dipoles more than r²SCAN's do, so it probably exaggerates differences between layers. The slab's free faces can set its gap. The melt's height is fixed by an assumed volume for each oxide, which the added thickness mostly repeats.", "note": "This is one small glass. Its step scatters from glass to glass by 0.6 to 1.2 V, depending on the layer, so only the mean of many is a prediction. A state's shares are as the DFT code divides it among the atoms, and another division would give other shares.", "zero_of_the_shifts": "The blank only adds HfO₂ to HfO₂, which should shift nothing, yet its vacuum step lies 0.26 ± 0.05 V from that of the stack with no layer, for an unknown cause. So the zero of these shifts is unsure by about that much, and those from the blank were mostly more negative than the measured ones.", "threshold_shift_of_all_cells_V": {"mean": -1.077, "standard_error": 0.091, "cells": 123, "mean_from_the_stack_with_no_layer": -0.815}, "r2SCAN": {"vacuum_step_hafnia_less_silica_eV": -0.416, "slab_gap_eV": 3.391, "highest_filled_state_shares": {"O": 0.52, "Si": 0.0, "Hf": 0.04, "Al": 0.0, "Tl": 0.44}, "lowest_empty_state_shares": {"O": 0.36, "Si": 0.01, "Hf": 0.04, "Al": 0.0, "Tl": 0.58}, "threshold_shift_V": -1.168, "largest_force_left_eV_per_angstrom": 0.108, "dopants": {"Al": {"effective_coordination_number": 3.99, "oxygen_bond_angstrom": 1.761, "share_of_its_oxygens_on_Si": 0.57, "share_of_its_oxygens_on_Hf": 0.29}, "Tl": {"effective_coordination_number": 4.15, "oxygen_bond_angstrom": 2.672, "share_of_its_oxygens_on_Si": 0.43, "share_of_its_oxygens_on_Hf": 0.57}}, "Si_O_Si_bridges": 45, "oxygens_on_one_Si": 6, "O_O_bonds": 0}, "structure_from_the_learned_potentials": {"cell_angstrom": [10.5, 10.5, 29.0], "elements": "O O Si O O O O Si O O O Si O O O Si O Si Si O O O O O O O Si O Si Si O O O Si O O Si O Si O Si O O O O Si O O Si O Si O O O O Si O O Si O O Si Si O O Si Si O Si Si O O O Hf O Hf O Hf Hf Hf Hf Hf O O O O O Hf O O O O O O O Hf O Hf O Hf O Hf O O Hf O Hf O Hf O O O Hf O O O O Hf O O O O O Hf O Hf Hf O O O Hf O Hf O O O O Hf O Hf O O O O Al Tl Tl Tl O Tl Tl O O O Tl O Al O", "tags": "01110110011110011111010011011001010100000110011000001100011110110000110111122212122222121112121122212221112212111122212212121121121111112222212111111111111111", "positions_angstrom": [[8.967, 6.445, 8.289], [9.944, 10.304, 12.693], [2.262, 2.724, 11.628], [4.949, 6.713, 9.921], [9.405, 0.626, 8.175], [8.517, 6.075, 12.537], [9.38, 4.787, 10.485], [9.169, 3.607, 6.42], [5.308, 5.463, 5.461], [5.919, 2.507, 13.871], [7.922, 8.715, 12.635], [7.581, 7.273, 11.965], [3.675, 7.998, 11.88], [7.286, 8.563, 8.053], [1.901, 3.538, 7.702], [0.741, 0.333, 11.884], [8.382, 10.404, 10.55], [2.062, 4.372, 9.085], [9.635, 10.279, 9.506], [2.891, 9.467, 9.828], [4.008, 9.13, 7.542], [3.666, 4.651, 9.182], [6.119, 5.39, 7.894], [0.86, 5.498, 8.962], [4.642, 10.385, 11.576], [7.526, 0.866, 12.8], [3.455, 10.267, 8.537], [7.816, 3.488, 12.224], [3.309, 9.469, 11.391], [6.698, 5.622, 6.342], [3.082, 10.198, 5.38], [0.464, 0.198, 10.289], [2.336, 0.606, 7.713], [8.407, 10.188, 12.166], [7.866, 4.524, 5.995], [0.964, 1.894, 12.135], [9.377, 0.523, 6.548], [7.292, 7.122, 5.986], [1.704, 3.716, 6.099], [3.676, 7.601, 5.246], [1.979, 0.696, 6.118], [2.034, 9.938, 12.28], [6.051, 6.92, 12.288], [3.804, 6.419, 7.426], [4.608, 0.813, 9.06], [5.566, 3.419, 15.226], [5.855, 2.158, 11.175], [8.884, 2.026, 6.096], [8.414, 7.812, 8.963], [9.402, 3.874, 8.005], [4.685, 5.792, 8.617], [0.396, 0.261, 5.971], [1.687, 3.818, 10.567], [3.116, 3.109, 12.892], [2.661, 4.949, 5.536], [9.754, 5.168, 8.91], [0.123, 4.007, 5.738], [10.198, 4.161, 13.138], [6.773, 2.289, 12.529], [3.802, 5.536, 12.115], [7.776, 7.434, 10.38], [7.172, 8.71, 6.419], [9.034, 4.557, 12.085], [3.17, 1.796, 10.694], [8.358, 9.813, 6.05], [4.127, 9.036, 5.925], [3.829, 6.07, 5.843], [2.122, 2.226, 5.542], [4.643, 6.742, 11.526], [4.668, 1.223, 10.63], [5.762, 9.239, 5.753], [9.742, 8.714, 9.118], [9.068, 2.193, 17.913], [7.263, 3.25, 18.259], [0.294, 2.101, 19.744], [3.824, 9.623, 22.219], [0.323, 5.742, 23.699], [2.072, 1.786, 23.323], [1.94, 0.573, 16.242], [7.32, 4.379, 22.229], [5.606, 5.819, 19.641], [2.073, 7.039, 23.327], [9.063, 5.789, 21.748], [7.325, 8.187, 23.754], [9.06, 0.538, 21.736], [0.322, 8.185, 23.75], [3.8, 9.864, 20.092], [0.322, 4.376, 22.224], [7.334, 9.971, 20.166], [3.455, 9.717, 16.295], [7.327, 1.941, 19.828], [5.575, 8.509, 21.938], [5.514, 4.518, 18.119], [2.071, 5.788, 21.744], [9.726, 7.294, 18.386], [0.222, 8.992, 18.207], [7.32, 2.934, 23.752], [7.322, 9.625, 22.219], [9.069, 3.263, 21.936], [8.895, 5.98, 19.589], [9.072, 8.509, 21.935], [0.321, 9.624, 22.221], [7.317, 0.492, 23.694], [0.366, 4.938, 19.873], [3.639, 8.902, 18.292], [0.258, 9.937, 20.077], [9.068, 1.788, 23.322], [5.571, 3.262, 21.938], [1.976, 1.025, 19.729], [5.574, 5.791, 21.746], [2.004, 10.209, 18.246], [2.235, 4.646, 17.999], [0.214, 3.52, 18.086], [6.943, 3.466, 16.101], [3.824, 0.489, 23.692], [2.074, 3.259, 21.933], [0.323, 2.932, 23.745], [8.988, 0.791, 19.615], [5.57, 0.539, 21.734], [3.823, 8.184, 23.75], [7.306, 4.546, 20.086], [2.073, 8.509, 21.935], [7.174, 7.02, 19.354], [5.574, 7.038, 23.332], [4.181, 7.024, 18.925], [3.909, 3.184, 18.027], [5.57, 1.785, 23.322], [8.89, 4.678, 18.078], [3.759, 1.943, 19.64], [0.314, 0.491, 23.692], [5.679, 0.586, 19.601], [1.944, 2.126, 17.676], [2.255, 5.898, 19.546], [8.996, 10.037, 18.069], [1.83, 7.688, 18.719], [5.484, 9.672, 18.146], [7.319, 5.742, 23.71], [9.071, 7.039, 23.331], [3.819, 2.931, 23.752], [3.822, 4.376, 22.226], [2.069, 0.536, 21.739], [0.114, 4.022, 16.111], [3.822, 5.741, 23.701], [3.816, 4.677, 20.133], [0.834, 3.571, 14.538], [7.386, 8.292, 17.314], [1.397, 6.475, 16.037], [5.614, 0.127, 15.706], [5.003, 4.8, 14.605], [1.21, 6.434, 12.246], [8.487, 5.424, 15.583], [5.664, 1.915, 18.015], [2.03, 4.927, 14.342], [0.487, 9.754, 16.294], [9.014, 0.882, 15.676], [1.235, 1.871, 14.905], [3.595, 4.62, 13.598], [4.28, 2.771, 16.038]]}, "structure_after_r2SCAN": {"cell_angstrom": [10.5, 10.5, 29.0], "elements": "O O Si O O O O Si O O O Si O O O Si O Si Si O O O O O O O Si O Si Si O O O Si O O Si O Si O Si O O O O Si O O Si O Si O O O O Si O O Si O O Si Si O O Si Si O Si Si O O O Hf O Hf O Hf Hf Hf Hf Hf O O O O O Hf O O O O O O O Hf O Hf O Hf O Hf O O Hf O Hf O Hf O O O Hf O O O O Hf O O O O O Hf O Hf Hf O O O Hf O Hf O O O O Hf O Hf O O O O Al Tl Tl Tl O Tl Tl O O O Tl O Al O", "tags": "01110110011110011111010011011001010100000110011000001100011110110000110111122212122222121112121122212221112212111122212212121121121111112222212111111111111111", "positions_angstrom": [[8.967, 6.445, 8.289], [9.838, 10.424, 12.699], [2.22, 2.784, 11.647], [4.895, 6.806, 9.852], [9.405, 0.626, 8.175], [8.376, 6.207, 12.503], [9.313, 4.877, 10.457], [9.169, 3.607, 6.42], [5.308, 5.463, 5.461], [5.88, 2.808, 13.861], [7.78, 8.854, 12.603], [7.454, 7.408, 11.934], [3.577, 8.069, 11.87], [7.286, 8.563, 8.053], [1.901, 3.538, 7.702], [0.659, 0.417, 11.903], [8.316, 10.496, 10.538], [2.065, 4.375, 9.086], [9.586, 10.312, 9.529], [2.847, 9.511, 9.829], [4.008, 9.13, 7.542], [3.677, 4.639, 9.168], [6.119, 5.39, 7.894], [0.86, 5.498, 8.962], [4.568, 10.452, 11.59], [7.41, 1.016, 12.774], [3.455, 10.267, 8.537], [7.729, 3.617, 12.131], [3.228, 9.547, 11.403], [6.698, 5.622, 6.342], [3.082, 10.198, 5.38], [0.406, 0.244, 10.312], [2.336, 0.606, 7.713], [8.302, 10.325, 12.161], [7.866, 4.524, 5.995], [0.915, 1.965, 12.142], [9.377, 0.523, 6.548], [7.292, 7.122, 5.986], [1.704, 3.716, 6.099], [3.676, 7.601, 5.246], [1.979, 0.696, 6.118], [1.952, 10.011, 12.294], [5.927, 7.047, 12.228], [3.804, 6.419, 7.426], [4.608, 0.813, 9.06], [5.449, 3.871, 15.104], [5.748, 2.262, 11.172], [8.884, 2.026, 6.096], [8.414, 7.812, 8.963], [9.402, 3.874, 8.005], [4.685, 5.792, 8.617], [0.396, 0.261, 5.971], [1.651, 3.845, 10.556], [3.082, 3.226, 12.884], [2.661, 4.949, 5.536], [9.754, 5.168, 8.91], [0.123, 4.007, 5.738], [10.092, 4.386, 13.061], [6.677, 2.458, 12.51], [3.661, 5.603, 11.905], [7.719, 7.498, 10.359], [7.172, 8.71, 6.419], [8.914, 4.714, 12.038], [3.106, 1.833, 10.696], [8.358, 9.813, 6.05], [4.127, 9.036, 5.925], [3.829, 6.07, 5.843], [2.122, 2.226, 5.542], [4.54, 6.83, 11.446], [4.607, 1.278, 10.624], [5.762, 9.239, 5.753], [9.715, 8.74, 9.163], [8.841, 2.959, 17.834], [7.024, 4.012, 18.174], [0.072, 2.906, 19.654], [3.569, 10.47, 22.124], [0.068, 6.589, 23.604], [1.816, 2.634, 23.227], [1.711, 1.207, 16.193], [7.065, 5.226, 22.134], [5.354, 6.58, 19.532], [1.818, 7.886, 23.232], [8.808, 6.636, 21.652], [7.07, 9.034, 23.659], [8.805, 1.386, 21.641], [0.067, 9.032, 23.655], [3.547, 10.673, 20.0], [0.067, 5.223, 22.129], [7.087, 10.77, 20.066], [3.178, 10.303, 16.205], [7.09, 2.732, 19.74], [5.32, 9.356, 21.843], [5.258, 5.284, 17.984], [1.816, 6.635, 21.649], [9.468, 8.053, 18.277], [-0.035, 9.742, 18.14], [7.065, 3.781, 23.656], [7.067, 10.472, 22.124], [8.814, 4.11, 21.84], [8.632, 6.753, 19.488], [8.816, 9.356, 21.84], [0.066, 10.471, 22.126], [7.062, 1.339, 23.598], [0.12, 5.728, 19.768], [3.4, 9.645, 18.224], [0.01, 10.739, 19.986], [8.813, 2.635, 23.226], [5.316, 4.109, 21.843], [1.747, 1.816, 19.626], [5.319, 6.638, 21.65], [1.765, 10.956, 18.174], [2.014, 5.413, 17.889], [-0.021, 4.283, 18.018], [6.776, 4.074, 16.015], [3.569, 1.336, 23.597], [1.819, 4.106, 21.837], [0.068, 3.779, 23.65], [8.745, 1.578, 19.52], [5.314, 1.386, 21.639], [3.568, 9.031, 23.654], [7.047, 5.336, 19.982], [1.818, 9.356, 21.84], [6.917, 7.791, 19.246], [5.319, 7.885, 23.237], [3.923, 7.783, 18.824], [3.688, 3.898, 17.87], [5.315, 2.632, 23.227], [8.645, 5.448, 17.974], [3.511, 2.756, 19.534], [0.059, 1.339, 23.597], [5.432, 1.361, 19.502], [1.714, 2.868, 17.571], [2.013, 6.666, 19.442], [8.75, 10.807, 17.983], [1.574, 8.431, 18.583], [5.219, 10.453, 18.043], [7.064, 6.589, 23.614], [8.816, 7.886, 23.236], [3.564, 3.778, 23.656], [3.567, 5.223, 22.131], [1.814, 1.384, 21.644], [-0.088, 4.733, 16.019], [3.567, 6.588, 23.606], [3.575, 5.489, 20.052], [0.619, 4.104, 14.518], [7.172, 9.038, 17.209], [1.407, 7.061, 15.864], [5.338, 0.494, 15.457], [4.908, 5.177, 14.332], [1.089, 6.615, 12.03], [8.266, 6.119, 15.51], [5.428, 2.689, 17.946], [1.908, 5.296, 14.154], [0.241, 10.418, 16.225], [8.789, 1.609, 15.606], [0.96, 2.429, 14.852], [3.444, 4.823, 13.46], [4.106, 3.33, 15.905]]}, "run_times": ["melt and quench of 2 cells with the learned potential PET-MAD, 64 runs (158 atoms): 2,006 to 5,754 s each on 4 vCPUs (AMD EPYC, Intel Xeon).", "r²SCAN relaxation, 123 runs (158 atoms): 98 to 1,261 s each on 16 vCPUs (AMD EPYC, Intel Xeon).", "HSE06 single point, 4 runs (158 atoms): 378 to 661 s each on 16 vCPUs (AMD EPYC, Intel Xeon)."]}